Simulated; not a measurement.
{"formula": "CuNiF5", "space_group": "Immm", "property": "altermagnetism and spin splitting", "method": {"name": "r²SCAN+U (U = 3 eV on Cu and 2.4 eV on Ni)", "program": "dft", "known_error": "Its classing of a given order agreed with a second analysis for all 137 antiferromagnets in our tests, so it is as sure as the calculated order and structure."}, "notes": ["These values belong to the calculated collinear order, which may well not be the real one, and another order would have others.", "The remaining notes are on the crystal's structure and ground state.", "In our tests on five chlorides and bromides, the gap in r²SCAN with a U was up to 1.5 eV too narrow. We have tested no fluoride, whose gap may be several eV too narrow.", "r²SCAN+U can choose the wrong magnetic order, or give one to a crystal that really has none.", "Where Cu is beyond divalent, the gap and the moments can be false: r²SCAN with a U gave both to LaCuO₃, whose films are paramagnetic metals (Wang et al., arXiv:2504.07369, 2025)."], "caution": "The crystal's structure or ground state is in some doubt; see the notes after the results.", "values": {"is_altermagnet": false, "largest_spin_moment_within_a_sphere_μB": 1.68}, "structure": {"cell": {"a": 3.608, "b": 6.169, "c": 7.53}, "sites": [["Cu", "2a", 0, 0, 0], ["Ni", "2c", 0.5, 0.5, 0], ["F", "2b", 0, 0.5, 0.5], ["F", "4g", 0, 0.3079, 0], ["F", "4i", 0, 0, 0.2493]], "relaxed_in": "r²SCAN+U (U = 3 eV on Cu and 2.4 eV on Ni)", "starting_structure": "a calculated one from the Alexandria database"}, "ground_state": {"method": "r²SCAN+U", "program": "dft", "energy_above_hull_meV_per_atom": 76, "magnetic_order": "antiferromagnetic"}, "notes_on_the_results": {"notes": ["In the calculated order, spins are opposed in half of the Cu–Ni pairs at 3.57 Å and in all of the Cu–Cu pairs at 3.61 Å. The real crystal's pattern can be another.", "It isn't an altermagnet, since a translation takes one spin's atoms to the other's, which makes the two spins' bands the same at every k-point. None of the orders that were searched is one.", "The remaining notes are on the crystal's structure and ground state.", "In its magnetic order, a distortion strains the crystal by up to 0.3% and shifts atoms by up to 0.02 Å, which is averaged out in the structure that is given."]}}